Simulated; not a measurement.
{"formula": "Ag2Sb2S5", "space_group": "P-1", "property": "elastic stiffness", "method": {"name": "r²SCAN, from the stresses under strains of about 1% with the atoms relaxed, at 0 K", "program": "dft", "known_error": "In our tests of r²SCAN on semiconductors and insulators without moments, the bulk modulus was typically 6% from the measured one (167 crystals), and the shear modulus 4%, mostly too high (57)."}, "notes": ["The constants are the independent ones, in Voigt's notation, with x along a and y in the plane of a and b.", "The first three moduli are a polycrystal's, as Hill's means of Reuss's and Voigt's bounds, and they give the sound speeds and the Debye temperature. The hydrostatic bulk modulus is a single crystal's, in the limit of zero pressure. The minimum conductivity is Cahill's estimate of what vibrations alone would carry in the same solid fully disordered, at high temperature, and isn't the crystal's.", "An elastically stable crystal can still have unstable vibrations.", "The values leave out spin–orbit coupling.", "The remaining notes are on the crystal's structure and ground state.", "r²SCAN puts Cu's and Ag's filled d levels too high, so such a compound's gap is typically 0.6 to 1.1 eV too narrow, and can close."], "caution": "Some of these results are doubtful; see the notes after them.", "values": {"bulk_modulus_GPa": 27.6, "shear_modulus_GPa": 11.7, "young_modulus_GPa": 30.7, "poisson_ratio": 0.31, "elastically_stable": true, "elastic_constants_GPa": {"C11": 28.8, "C12": 25.8, "C13": 20.8, "C22": 55.8, "C23": 28.7, "C33": 76.9, "C44": 22.0, "C55": 12.1, "C66": 12.0, "C14": 1.5, "C15": -7.2, "C16": -4.8, "C24": 8.1, "C25": -0.2, "C26": -11.5, "C34": 15.8, "C35": -7.7, "C36": -4.3, "C45": 3.8, "C46": -7.3, "C56": -0.9}, "density_g_per_cm3": 4.64, "hydrostatic_bulk_modulus_GPa": 20.6, "bulk_modulus_bounds_GPa": [20.6, 34.7], "shear_modulus_bounds_GPa": [8.4, 15.0], "universal_anisotropy_index": 4.6, "bulk_over_shear_modulus": 2.37, "young_moduli_along_x_y_z_GPa": [12.5, 23.4, 43.7], "linear_compressibilities_along_x_y_z_per_TPa": [40.6, -0.4, 8.28], "longitudinal_sound_speed_km_per_s": 3.05, "transverse_sound_speed_km_per_s": 1.59, "mean_sound_speed_km_per_s": 1.78, "debye_temperature_K": 182, "minimum_lattice_thermal_conductivity_W_per_m_K": 0.41}, "structure": {"cell": {"a": 4.343, "b": 7.182, "c": 8.009, "alpha": 107.71, "beta": 100.53, "gamma": 104.02}, "sites": [["Ag", "2i", 0.48, 0.062, 0.8281], ["Sb", "2i", 0.167, 0.3876, 0.2743], ["S", "1a", 0, 0, 0], ["S", "2i", 0.4615, 0.7437, 0.5547], ["S", "2i", 0.4261, 0.4119, 0.8597]], "relaxed_in": "r²SCAN", "starting_structure": "a calculated one from the Alexandria database"}, "ground_state": {"method": "r²SCAN", "program": "dft", "energy_above_hull_meV_per_atom": 100, "magnetic_order": "none"}, "notes_on_the_results": {"notes": ["The crystal is so anisotropic that its polycrystal's moduli are only a rough guide."]}, "run_times": {"this_property": ["r²SCAN relaxation in a fixed cell for the elastic constants, 13 runs (9 atoms, 288 k-points): from 26 s (5 steps) to 41 s (8 steps) on 16 vCPUs (AMD EPYC), summing to 7.6 min.", "r²SCAN single point for the elastic constants (9 atoms, 288 k-points): 10 s on 16 vCPUs (AMD EPYC).", "Together these used 2.1 vCPU-hours."]}}